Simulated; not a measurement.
{"series": "Permittivity and gap: perovskite ATiO₃ with 1 Bi for A and 1 Na for A in 8 formula units, in the lowest arrangement found, stress-free", "what_changes": "A", "about": "These values are gathered from the members' own records, and the series may have further members that aren't given here. A pair of members is compared in the methods that have both. The methods disagree on it if two put it in opposite orders, each by more than any stated margin, and it's otherwise too close to tell if one is within that margin. Signs are counted likewise. A percentage is null where the mean size is within the margin. Agreement between methods doesn't show that they're right.", "quantities": [{"quantity": "1000 over the mean static permittivity"}, {"quantity": "the permittivity between fields of ±1 MV/cm along the most polarisable axis", "methods_and_checks": ["DFT in VASP at 0 K, in small ordered cells, from structures that the learned potential PET-MAD proposed. Each functional has its own relaxations. Of the checks against measurements that bear on such cells, r²SCAN+rVV10 passed none and missed 1, as the members' records say. A doped cell is one arrangement in one shape of cell, either of which can decide the sign of a change."], "agreement": {"margin": 6.1, "all methods": {"on_each_pair's_order": {"agree": 2, "disagree": 1}}}}, {"quantity": "the gap, in eV", "methods_and_checks": ["DFT in VASP at 0 K, in small ordered cells, from structures that the learned potential PET-MAD proposed. Each functional has its own relaxations, but for the hybrids and any G₀W₀, which are on the r²SCAN+rVV10 structures. Of the checks against measurements that bear on such cells, HSE06 passed 1 and missed none, as the members' records say. A doped cell is one arrangement in one shape of cell, either of which can decide the sign of a change."], "agreement": {"margin": 0.02, "all methods": {"on_each_pair's_order": {"agree": 1, "disagree": 0, "too_close_to_tell": 2}}}}]}